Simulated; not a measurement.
{"material": "amorphous Hf₇₅Sr₂₅ oxynitride with 27% N", "family": "amorphous high-κ oxides", "design": {"base": "Hf", "second": "Sr", "second_percent": 25, "third": null, "third_percent": 0, "fourth": null, "fourth_percent": 0, "nitrogen": 27}, "nominal_atomic_percent": {"Hf": 29.51, "N": 16.38, "O": 44.28, "Sr": 9.84}, "method": "One cell of this glass, which learned potentials quenched from the melt and DFT then relaxed. One cell's values scatter about the glass's. Springs kept the hot anions from pairing. So fast a quench leaves more disorder than a real glass has, and the composition may really crystallise or unmix. VASP then calculated the cells in r²SCAN+rVV10 at one k-point, without spin. A cell counts as relaxed if no force is over 0.15 eV/Å. A learned potential proposes how the ions follow a strain or a field, and directions in which it slides are pinned. That can leave one cell's modulus a fifth too high. The moduli are Voigt's averages, an upper bound. Neighbours are counted within 1.32 times the cation's usual distance to its three nearest anions, and their means are over the cations. The mean bond length averages each kind of bond's median. The formation energy is from the elements' crystals and molecules, whose runs had their own cutoff and k-meshes, with no correction. The electrons' responses are plain r²SCAN's. The spectrum is of independent electrons on a finer mesh, with the empty bands raised by HSE06's shift. Tauc's line is fitted where α is 30,000 to 200,000 per cm, and no gap is given where it ends well below the cells' lowest transitions. The index is at 633 nm, from ε∞ in a finite field, with that spectrum's dispersion.", "check_against_measurements": {"summary": "Against measurements on dense films and bulk glasses of oxides and oxynitrides, this method's mean error, and its root-mean-square error in a change, were: density 1% low and 5% (45 cases); Young's modulus 18% low and 21% (29 cases); index 1% high and 3% (34 cases); dielectric constant κ 3% low and 37% (76 cases); Tauc gap 13% low and 23% (31 cases, and 1 with no value). Over amorphous materials of all sorts, they were 1% high and 2% for 50 bond lengths, and 1% high and 13% for 53 coordination numbers. No formation energy or thermal conductivity was compared.", "properties": {"density": {"bar": "met", "least_change_taken_as_resolved": "12%"}, "Young's modulus": {"bar": "missed, with an error in a change of 21% (23% among films), against a bar of 11% and 64% for predicting no change", "least_change_taken_as_resolved": "26%"}, "refractive index": {"bar": "missed, with an error in a change of 4.1% among films, against a bar of 3.5% and 19% for predicting no change", "least_change_taken_as_resolved": "7%"}, "dielectric constant κ": {"bar": "missed, with an error in a change of 37% (45% among films), against a bar of 15% and 90% for predicting no change", "least_change_taken_as_resolved": "57%"}, "Tauc gap": {"bar": "missed, with an error in a change of 23%, against a bar of 9% and 39% for predicting no change", "least_change_taken_as_resolved": "26%"}, "mean bond length": {"bar": "missed, with an error in a change of 2.7% among films, against a bar of 2% and 22% for predicting no change", "least_change_taken_as_resolved": "4%"}, "mean coordination number": {"bar": "missed, with an error in a change of 13% (15% among films), against a bar of 10% and 69% for predicting no change", "least_change_taken_as_resolved": "17%"}}}, "atoms_in_the_cell": {"Hf": 29, "N": 16, "O": 44, "Sr": 10}, "density_g_per_cm3": 8.306, "youngs_modulus_gpa": 104.478, "mean_coordination": 6.128, "mean_bond_length_angstrom": 2.26, "formation_energy_ev_per_atom": -3.053, "bulk_modulus_gpa": 85.041, "shear_modulus_gpa": 40.332, "failures": [], "structure_from_the_learned_potential": {"cubic_cell_side_angstrom": 11.205, "positions_angstrom": {"Hf": [[3.813, 10.929, 10.079], [9.889, 3.967, 8.992], [9.686, 9.932, 9.019], [8.227, 1.228, 3.75], [0.851, 1.779, 8.602], [2.62, 1.768, 0.927], [4.127, 2.71, 8.037], [0.234, 7.124, 9.176], [1.565, 7.848, 4.291], [8.567, 1.595, 0.55], [5.496, 1.117, 1.959], [8.191, 6.727, 8.994], [1.716, 4.895, 3.334], [4.934, 5.721, 8.5], [0.382, 10.667, 0.617], [8.626, 4.691, 2.725], [6.806, 9.584, 3.15], [2.978, 10.405, 2.863], [4.793, 4.543, 1.666], [3.419, 8.297, 8.183], [7.085, 10.053, 11.143], [1.355, 1.139, 4.544], [6.628, 3.763, 10.556], [11.09, 2.507, 2.426], [9.884, 0.76, 6.473], [10.559, 10.055, 3.855], [6.878, 6.847, 0.762], [2.262, 5.105, 7.048], [1.35, 10.015, 6.704]], "N": [[8.893, 2.654, 2.328], [10.392, 1.047, 4.228], [7.452, 0.106, 1.745], [1.657, 5.912, 5.194], [4.137, 2.651, 2.012], [1.429, 0.851, 2.309], [2.149, 3.16, 7.737], [1.355, 10.061, 4.446], [10.236, 2.504, 7.598], [8.485, 3.078, 10.218], [5.783, 10.692, 9.847], [3.904, 0.058, 1.015], [5.36, 7.512, 7.777], [4.37, 4.655, 6.796], [1.23, 3.111, 4.225], [2.965, 6.281, 8.613]], "O": [[2.862, 8.558, 6.111], [6.456, 8.726, 1.393], [8.402, 10.341, 4.207], [9.523, 8.037, 8.194], [6.341, 2.002, 3.694], [0.247, 5.428, 8.028], [3.313, 0.644, 4.468], [7.803, 8.232, 10.455], [1.692, 9.484, 1.492], [4.463, 4.551, 10.909], [6.835, 4.625, 1.361], [6.383, 2.048, 0.314], [8.443, 5.158, 7.768], [1.149, 8.489, 8.056], [1.599, 0.609, 10.5], [10.212, 9.897, 1.917], [5.141, 1.607, 6.788], [8.224, 4.817, 4.585], [8.177, 1.637, 5.754], [1.084, 6.688, 10.842], [11.095, 11.101, 8.387], [8.653, 11.122, 10.332], [3.094, 10.51, 7.91], [3.75, 5.019, 3.354], [1.042, 0.874, 6.524], [3.419, 8.944, 10.068], [10.632, 4.655, 2.905], [10.693, 8.034, 4.108], [9.687, 6.026, 10.018], [10.87, 9.154, 10.493], [10.533, 9.972, 6.081], [0.25, 3.146, 9.919], [10.54, 1.299, 0.767], [5.935, 3.569, 8.691], [8.507, 10.72, 7.512], [5.188, 10.637, 3.343], [1.45, 3.534, 1.417], [6.652, 5.869, 10.099], [3.355, 8.473, 3.401], [1.449, 6.753, 2.562], [6.486, 8.397, 4.672], [3.73, 1.841, 9.794], [5.099, 6.581, 1.539], [8.447, 6.596, 1.934]], "Sr": [[4.188, 2.855, 4.61], [10.663, 7.47, 1.392], [8.586, 8.483, 5.918], [2.044, 4.579, 10.404], [7.031, 3.701, 6.323], [10.535, 4.419, 5.639], [4.644, 6.897, 4.983], [7.077, 1.091, 8.531], [4.776, 10.562, 5.924], [3.057, 7.673, 0.86]]}}, "structure_relaxed_by_dft": {"cubic_cell_side_angstrom": 11.175, "positions_angstrom": {"Hf": [[3.755, 10.893, 10.022], [9.912, 3.976, 8.979], [9.587, 9.9, 8.998], [8.205, 1.224, 3.753], [0.867, 1.742, 8.586], [2.622, 1.776, 0.893], [4.106, 2.693, 8.03], [0.197, 7.168, 9.219], [1.561, 7.81, 4.287], [8.551, 1.599, 0.539], [5.488, 1.12, 1.957], [8.159, 6.725, 8.95], [1.709, 4.858, 3.3], [4.955, 5.701, 8.47], [0.382, 10.625, 0.629], [8.614, 4.707, 2.701], [6.792, 9.546, 3.094], [2.987, 10.373, 2.865], [4.816, 4.516, 1.694], [3.425, 8.256, 8.162], [6.983, 10.064, 11.054], [1.353, 1.136, 4.529], [6.638, 3.778, 10.54], [11.046, 2.497, 2.416], [9.866, 0.743, 6.466], [10.519, 10.028, 3.846], [6.86, 6.862, 0.759], [2.255, 5.098, 7.045], [1.333, 9.97, 6.689]], "N": [[8.872, 2.652, 2.333], [10.354, 1.023, 4.215], [7.425, 0.097, 1.736], [1.626, 5.882, 5.192], [4.108, 2.63, 2.017], [1.41, 0.824, 2.284], [2.134, 3.139, 7.666], [1.345, 10.019, 4.442], [10.214, 2.487, 7.6], [8.491, 3.101, 10.209], [5.734, 10.761, 9.718], [3.903, 0.052, 1.007], [5.367, 7.492, 7.733], [4.357, 4.611, 6.78], [1.181, 3.097, 4.212], [3.011, 6.255, 8.616]], "O": [[2.872, 8.526, 6.105], [6.344, 8.734, 1.322], [8.366, 10.301, 4.199], [9.49, 8.018, 8.142], [6.32, 2.024, 3.704], [0.285, 5.421, 8.082], [3.306, 0.623, 4.479], [7.76, 8.276, 10.367], [1.682, 9.431, 1.505], [4.448, 4.576, 10.925], [6.855, 4.634, 1.355], [6.386, 2.078, 0.334], [8.448, 5.153, 7.728], [1.172, 8.426, 8.027], [1.576, 0.528, 10.451], [10.16, 9.852, 1.898], [5.12, 1.58, 6.793], [8.225, 4.848, 4.569], [8.165, 1.657, 5.755], [1.106, 6.691, 10.846], [11.017, 11.059, 8.364], [8.58, 11.126, 10.293], [3.057, 10.498, 7.909], [3.748, 4.973, 3.376], [1.015, 0.853, 6.513], [3.446, 8.91, 10.056], [10.614, 4.665, 2.842], [10.646, 7.988, 4.091], [9.642, 6.042, 10.025], [10.828, 9.086, 10.426], [10.499, 9.92, 6.054], [0.282, 3.114, 9.908], [10.516, 1.288, 0.758], [5.902, 3.558, 8.691], [8.465, 10.687, 7.477], [5.187, 10.605, 3.337], [1.469, 3.536, 1.427], [6.63, 5.88, 10.074], [3.364, 8.45, 3.41], [1.477, 6.726, 2.565], [6.501, 8.333, 4.608], [3.585, 1.904, 9.828], [5.128, 6.551, 1.636], [8.414, 6.634, 1.936]], "Sr": [[4.177, 2.828, 4.636], [10.655, 7.436, 1.412], [8.621, 8.331, 5.808], [2.035, 4.592, 10.385], [7.013, 3.711, 6.278], [10.511, 4.4, 5.636], [4.649, 6.867, 4.947], [7.102, 1.158, 8.451], [4.816, 10.503, 5.919], [3.093, 7.649, 0.877]]}}, "run_times": ["melt and quench on the learned potential PET-MAD-S 1.6 (with VASP's single points, to correct its pressure), 6 runs (97 to 99 atoms): 7,603 to 8,897 s each on 4 vCPUs (AMD EPYC).", "r²SCAN+rVV10 relaxation in VASP, 6 runs (97 to 99 atoms): 556 to 1,412 s each on 16 vCPUs (AMD EPYC).", "r²SCAN response to a field in VASP, 4 runs (97 to 99 atoms): 2,106 to 3,141 s each on 16 vCPUs (AMD EPYC).", "r²SCAN+rVV10 force constants in VASP, 4 runs (97 to 99 atoms): 1,042 to 2,688 s each on 16 vCPUs (AMD EPYC).", "r²SCAN+rVV10 elastic constants in VASP, 6 runs (97 to 99 atoms): 841 to 2,554 s each on 16 vCPUs (AMD EPYC, Intel Xeon).", "HSE06 levels in VASP, 4 runs (97 to 99 atoms): 260 to 483 s each on 16 vCPUs (AMD EPYC, Intel Xeon).", "r²SCAN optical spectrum in VASP, 4 runs (97 to 99 atoms): 613 to 1,167 s each on 16 vCPUs (AMD EPYC)."]}